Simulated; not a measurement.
{"step": "SiF3CH3* → SiF2CH3* + F*", "face": "NiSi(010)", "about": "Part of a network of reactions for the thermal atomic layer deposition of NiSi on itself. The slab was cut from the crystal at rev-vdW-DF2's lattice (a = 5.156, b = 3.364, c = 5.600 Å), and is 6.7 Å thick, with its lowest 40% of atoms held and Ni and Si outermost. In rev-vdW-DF2 its surface energy is 16% above that of the lowest face that was tried, (111), at chemical potentials midway between those of the film's equilibria with its two neighbouring solids. In rev-vdW-DF2's tests of this slab with Cl, CO and an adatom, a finer k-mesh than the energies' moved an energy of adsorption by up to 0.01 eV (0.9%), a wider cell (where the site was the same) by 0.05 eV (3.9%), and more held layers by 0.03 eV (2.3%), where the percentages are of those energies' mean size. Large adsorbates in the wide cell also shift the top atoms sideways, by up to 0.5 Å, which those tests don't cover. ", "method": "Plane-wave PAW DFT in our DFT code. rev-vdW-DF2 made the structures and vibrations, from starts that learned potentials proposed, and r²SCAN+rVV10, optB88-vdW and RPBE are single points on those structures. optB88-vdW is close kin to rev-vdW-DF2, so their agreement shows little, and RPBE has no dispersion, so it binds large fragments too weakly. A star marks what is adsorbed. Each fragment is alone in its cell on a clean face, where a film that grows is crowded and rough. Energies are electronic, with no zero-point energy unless they say so. The slab is Ni40Si40, with its lowest 32 atoms held, in a cell of 1.16 nm² by 25 Å, with a dipole correction. Its k-mesh is 2×2 shifted for structures and 3×3 shifted for energies, which are extrapolated from a Gaussian smearing of 0.2 eV. Each energy had a search for lower electronic states. rev-vdW-DF2's also tested for a magnet, and the other methods have spin only where it found one. Wavenumbers are with the slab held still, so by the reduced mass the stretch of a bond to one of its atoms is too low, by up to about half where that atom is much the lighter. Reactants and products are each at their lowest found, and apart, from runs that aren't among those timed here. For a metal complex that any cycle doses, a whole silane, H2, O2, O3 and N2O, that is only among the forms in which it lands from the gas. Free molecules and solids were relaxed in rev-vdW-DF2 too, in cells and meshes of their own, and each method has one cutoff for them and the slab. Atoms count as bonded within 1.22 times the sum of their covalent radii plus 0.1 Å, and hollows of different stacking aren't told apart.", "search": "The learned potential PET-MAD began 18 scans and 40 guesses with the bonds half made, and refined the lowest, which it also tried at 24 other places. Another learned potential climbed from 32 copies of the lowest tops. DFT tried 2 of the lowest paths, and a lower one may exist. Moves between sites and conformers are taken to be faster than the step. One calculator jumped between all these structures, which is the likely cause of any warning on its trajectory's energy.", "known_errors": ["Against 15 barriers of small molecules on Ru, Rh, Ir and NiAl, derived from measurements (three are those of functionals that match molecular beams, one of them RPBE), the mean absolute error was 0.41 eV (46% of the mean size) in rev-vdW-DF2, 0.50 (55%) in r²SCAN+rVV10, 0.35 (39%) in optB88-vdW and 0.16 (18%) in RPBE. On average rev-vdW-DF2 put the 7 from the gas 0.56 eV (77%) too low, the 5 splittings on the surface 0.29 eV (31%) too low and the 3 recombinations 0.28 eV (22%) too high. In rev-vdW-DF2, 29 differences between them of over 0.2 eV (0.87 on average) were 58% off, and 86% had the right sign. So rev-vdW-DF2 missed our pass mark (0.2 eV and 25%, with differences under 50% off and 85% right in sign). RPBE met it. Trends between faces are barely tested. No measured case had a halogen, a precursor or a large ligand, or was on Mo or a silicide.", "A random 162 steps were searched again on PET-MAD alone, about three times as hard and from another seed. In rev-vdW-DF2 its top was over 0.1 eV lower (about 14% of a typical barrier) in 24, and that much higher in 11. Only 10 of the lower ones were converged saddles that lead to the products, and those were at most 0.5 eV lower.", "As a test of the program alone, VASP made r²SCAN+rVV10 single points on the same structures for 1099 steps of smaller fragments without spin. Its barriers differed from our DFT code's by a mean 0.004 eV (0.6% of their mean size), and by at most 0.03."], "outcome": "The top is a saddle that was converged on DFT's forces, with a negative curvature along its mode. DFT relaxations from its two sides gave the structures before and after it. Those could stop at 0.05 eV/Å, so either may be a shelf and no true minimum.", "top_above_the_reactants_eV": {"rev-vdW-DF2": 0.78, "r²SCAN+rVV10": 0.73, "optB88-vdW": 0.82, "RPBE": 1.12, "range": "0.39 eV, 45% of their mean size (0.09 eV without RPBE)"}, "top_above_the_free_molecule_eV": {"rev-vdW-DF2": 0.51, "r²SCAN+rVV10": 0.39, "optB88-vdW": 0.46, "RPBE": 1.26, "range": "0.87 eV, 133% of their mean size (0.12 eV without RPBE)", "signs": "agree"}, "reaction_energy_eV": {"rev-vdW-DF2": -0.56, "r²SCAN+rVV10": -0.77, "optB88-vdW": -0.55, "RPBE": -0.31, "range": "0.46 eV, 84% of their mean size (0.22 eV without RPBE)", "signs": "agree"}, "rates": {"about": "By transition-state theory, at kT/h over the highest in free energy of the top and the two sides, with no tunnelling, diffusion or count of equivalent paths. Where two fragments meet, a constant is per site, and is to be multiplied by both coverages. The adsorbate's atoms vibrate harmonically on a rigid slab, with imaginary modes and those under 50 cm⁻¹ raised to that, which understates the entropy of what is loosely bound.", "°C": [200, 300, 400], "forward": {"rev-vdW-DF2_zero_point_change_to_the_top_eV": -0.04, "rev-vdW-DF2_prefactor_over_the_top_at_300_°C_per_s": "3.7e+11", "log10_rate_constant_per_s": {"rev-vdW-DF2": [3.6, 5.0, 6.0], "r²SCAN+rVV10": [4.2, 5.5, 6.4], "optB88-vdW": [3.2, 4.7, 5.8], "RPBE": [0.0, 2.0, 3.5], "range": [4.2, 3.5, 2.9], "range_without_RPBE": [1.0, 0.8, 0.6]}}, "backward": {"rev-vdW-DF2_zero_point_change_to_the_top_eV": -0.01, "rev-vdW-DF2_prefactor_over_the_top_at_300_°C_per_s": "2.1e+12", "log10_rate_constant_per_s": {"rev-vdW-DF2": [-1.9, 0.6, 2.3], "r²SCAN+rVV10": [-3.5, -0.7, 1.2], "optB88-vdW": [-2.1, 0.4, 2.2], "RPBE": [-2.8, -0.2, 1.7], "range": [1.6, 1.3, 1.1], "range_without_RPBE": [1.6, 1.3, 1.1]}}, "from_the_gas": {"about": "Of an ideal gas that is trapped at every collision, and then either leaves or takes this step, on 15 sites a nm².", "collisions_per_site_and_s_at_10_Pa": [8100.0, 7300.0, 6800.0], "log10_chance_per_collision": {"rev-vdW-DF2": [-9.4, -8.3, -7.5], "r²SCAN+rVV10": [-8.1, -7.3, -6.6], "optB88-vdW": [-8.9, -7.9, -7.1], "RPBE": [-17.4, -14.9, -13.1], "range": [9.3, 7.6, 6.5], "range_without_RPBE": [1.3, 1.0, 0.9]}}}, "in_rev-vdW-DF2": {"apart": {"SiF3CH3*": "no bond to the slab", "SiF2CH3*": "Si to 1 Si", "F*": "F to 1 Si"}, "along_the_path": {"before": {"eV_against_the_top_on_the_structures_mesh": -0.8, "parting_Si5–F7_Å": 1.6, "bonded": "no bond to the slab"}, "top": {"eV_against_the_top_on_the_structures_mesh": 0.0, "parting_Si5–F7_Å": 1.82, "bonded": "Si to 1 Si; F to 1 Si"}, "after": {"eV_against_the_top_on_the_structures_mesh": -1.33, "parting_Si5–F7_Å": 3.04, "bonded": "Si to 1 Si; F to 1 Si"}}, "at_the_top": {"bonds_to_the_slab_Å": {"Si5–Si(s)": [2.73], "F7–Si(s)": [1.89]}, "own_bonds_Å": {"C1–H2": 1.1, "C1–H3": 1.1, "C1–H4": 1.1, "C1–Si5": 1.86, "Si5–F6": 1.62, "Si5–F7": 1.82, "Si5–F8": 1.62}, "bader_charge_e": -0.41, "bader_charges_e": {"C1": -0.73, "H2": 0.04, "H3": 0.03, "H4": 0.03, "Si5": 2.85, "F6": -0.84, "F7": -0.92, "F8": -0.87}, "work_function_eV": {"clean": 5.01, "with_it": 5.12}, "largest_move_of_a_slab_atom_Å": 0.16, "wavenumbers_cm-1": "124i 33 38 65 110 127 134 186 212 274 347 387 404 653 763 784 813 852 1232 1389 1394 2939 3018 3038", "structure_Å": "C1 0.00 0.00 3.27; H2 -0.01 -0.14 4.37; H3 0.41 0.99 3.02; H4 0.65 -0.76 2.82; Si5 -1.73 -0.18 2.60; F6 -2.48 -0.93 3.82; F7 -2.07 -1.68 1.62; F8 -2.74 1.08 2.50; Si(s) -0.86 0.68 0.15; Si(s) -2.93 -1.80 -0.06"}}, "notes": ["SiF3CH3* is taken as it lands from the gas, with no full bond from its Si to the slab. A form with one may be much lower, and may be the one in which it lands on another face.", "In RPBE the reactant lies above the free molecule at this structure, so that method's rates here mean little."], "run_times": ["a search for a fragment's poses with the learned potential PET-MAD (88 atoms): 986 s on 16 vCPUs (Intel Xeon).", "a search for a step's saddles with the learned potential PET-MAD (88 atoms): 2,476 s on 16 vCPUs (Intel Xeon).", "rev-vdW-DF2 search for a saddle and its ends in our DFT code, with the learned potential PET-MAD choosing the steps (88 atoms): 998 s on 16 vCPUs (AMD EPYC).", "rev-vdW-DF2 relaxation of a slab in our DFT code (80 atoms): 40 s on 16 vCPUs (Intel Xeon).", "rev-vdW-DF2 single point on a slab in our DFT code, with a search for lower electronic states, 3 runs (80 to 88 atoms): 38 to 545 s each on 16 vCPUs (Intel Xeon).", "r²SCAN+rVV10 single point on a slab in our DFT code, with a search for lower electronic states, 2 runs (80 to 88 atoms): 209 to 477 s each on 16 vCPUs (AMD EPYC, Intel Xeon).", "optB88-vdW single point on a slab in our DFT code, with a search for lower electronic states, 2 runs (80 to 88 atoms): 35 to 86 s each on 16 vCPUs (AMD EPYC).", "RPBE single point on a slab in our DFT code, with a search for lower electronic states, 2 runs (80 to 88 atoms): 28 to 54 s each on 16 vCPUs (AMD EPYC).", "searches for saddles and their ends with a learned potential, and not DFT (88 atoms): 23 s on one shared H100.", "rev-vdW-DF2 force constants of an adsorbate by finite differences in our DFT code, 2 runs (88 atoms): 524 to 547 s each on 16 vCPUs (AMD EPYC, Intel Xeon)."]}